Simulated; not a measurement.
{"formula": "K2MoO2(PO4)", "space_group": "Fmm2", "property": "refractive index and optical absorption", "method": {"name": "r²SCAN+U by independent particles, moved to HSE06's gap, without excitons, local fields, phonons or spin–orbit coupling", "program": "dft", "known_error": "We have no test on magnets, and in our tests on 54 other crystals with direct gaps over 1.2 eV, it missed the refractive index measured below the gap by 3% on average."}, "notes": ["In a magnet one shift for all transitions is crude, and those within an ion's own shell, which colour many such crystals, are missing.", "The onsets share the error of HSE06's gap. In our one test on a magnet of a 4d or 5d metal HSE06's gap was about 2 eV wider than the measured one, and in 44 magnetic insulators of 3d metals it missed by 0.7 eV on average.", "The remaining notes are on the crystal's structure and ground state.", "The gap in r²SCAN+U may be too narrow, but a U on Mo or W can also open a gap in a crystal that is really a metal.", "r²SCAN+U can choose the wrong magnetic order, or give one to a crystal that really has none.", "A U can give moments to a compound with one d electron that really has none, as it does the metal SrVO₃, and VO₂, whose ions really pair."], "caution": "Some of these results are doubtful; see the notes after them.", "values": {"refractive_index_at_long_wavelengths": 1.82, "electronic_permittivity": 3.31, "refractive_index_at_589_nm": 1.87, "refractive_index_at_589_nm_by_polarisation": {"along a": 1.76, "along b": 2.04, "along c": 1.78}, "birefringence_at_long_wavelengths": 0.237, "birefringence_at_589_nm": 0.282, "abbe_number": 20, "onset_of_direct_absorption_at_1_per_μm_eV": 3.08, "onset_above_band_gap_eV": 0.08, "onset_of_direct_absorption_at_10_per_μm_eV": 3.14, "direct_absorption_at_589_nm_per_μm": 0, "efficiency_of_an_ideal_solar_cell_0.5_μm_thick_by_direct_absorption_percent": 1.7}, "structure": {"cell": {"a": 6.663, "b": 11.862, "c": 7.2}, "sites": [["K", "8b", 0.25, 0.25, 0], ["Mo", "4a", 0, 0, 0.1294], ["P", "4a", 0, 0, 0.7286], ["O", "8c", 0, 0.1016, 0.8627], ["O", "8c", 0, 0.1307, 0.2457], ["O", "8d", 0.186, 0, 0.6021]], "relaxed_in": "r²SCAN+U (U = 2.7 eV on Mo)", "starting_structure": "a calculated one from the Alexandria database"}, "ground_state": {"method": "r²SCAN+U", "program": "dft", "energy_above_hull_meV_per_atom": 39, "magnetic_order": "antiferromagnetic"}, "notes_on_the_results": {"notes": ["Every transition is moved up by 0.45 eV, which makes the least direct gap 3.08 eV, as in HSE06. The band gap in HSE06 is 3.00 eV, and without phonons nothing is absorbed between the two.", "The transition across r²SCAN+U's least direct gap is weak: its Kane energy 2|p|²/m is 0.15 eV, as a mean over polarisations (0.00 along a, 0.44 along b and 0.00 along c). The first transition at that point whose mean Kane energy is 1 eV or more lies 2.80 eV higher. But absorption is strong just above that gap, so the transition across the least direct gap doesn't describe the edge.", "Some polarisation reaches 1 per μm at 3.08 eV, and each has done so by 3.88 eV. But they don't all reach it at once until 4.76 eV. By axis, it is first reached at 3.83 eV along a, 3.08 eV along b and 3.88 eV along c.", "Up to 10 eV, the mean ε₂, smoothed by 0.1 eV, has 5 peaks, of which the lowest in energy and the most prominent are 0.83 at 3.2 eV, 1.1 at 4.9 eV, 3.6 at 5.8 eV and 3.1 at 7.9 eV.", "Sunlight (AM1.5G) offers 1.9 mA/cm² above the band gap of 3.00 eV, of which a film 500 nm thick on a mirror, with no reflection at its front, absorbs 0.7 by direct transitions. With only the radiative loss of a perfect absorber with that gap, a film's efficiency would be 1.7%.", "HSE06 can hold up moments and open a false gap in a compound of a 4d or 5d metal that is really a metal, as many ruthenates and molybdates are."]}, "run_times": {"this_property": ["HSE06 single point with band energies, 2 runs (20 atoms, 36 k-points, bands at 4 k-points, spin-polarised): 25 to 38 s each on 16 vCPUs (AMD EPYC).", "PBEsol+U single point, 2 runs (20 atoms, 3×3×3 k-mesh, spin-polarised): 6 to 8 s each on 4 vCPUs (AMD EPYC).", "PBEsol+U search for the lowest filling of the orbitals (20 atoms, 3×3×3 k-mesh, spin-polarised, light settings): 46 s on 4 vCPUs (AMD EPYC).", "r²SCAN+U single point with independent-particle optics (20 atoms, 144 k-points, 36-point k-mesh for the optics, 144 bands, k·p interpolation between the k-points, spin-polarised): 27 s on 16 vCPUs (AMD EPYC).", "r²SCAN+U single point with independent-particle optics (20 atoms, 144 k-points, 1 k-point for the optics, 42 empty bands, spin-polarised): 18 s on 16 vCPUs (AMD EPYC).", "Together these used 33 vCPU-minutes."]}}